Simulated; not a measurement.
{"formula": "Ba3Fe2ZrO8", "space_group": "P-3m1", "property": "Bader charges", "method": {"name": "r²SCAN+U (U = 2.5 eV on Fe), with Bader's analysis of the density", "program": "our DFT code", "known_error": "In our tests on over 100 crystals, our DFT code's and VASP's mean charges of an element differed by 0.01 e in the median, and by about 0.3 e at most, in perchlorates, where our DFT code's match a calculation with all the electrons."}, "notes": ["Sites are numbered by element in the order of the structure's list, and are given only where an element's atoms differ by 0.05 e or more.", "A Bader charge is not an oxidation state: in a salt it's usually smaller, and in an alloy it also counts how the atoms share the space.", "Our own script averages the atoms' charges, and gives any maximum of the density on a bond between two like atoms of a non-metal or metalloid to those atoms.", "The remaining notes are on the crystal's structure and ground state.", "In our tests on oxides, the gap in r²SCAN with a U missed measured ones by 0.5 eV on average, and was about as often too wide as too narrow.", "r²SCAN+U can choose the wrong magnetic order, or give one to a crystal that really has none."], "values": {"mean_charges_e": {"Ba": 1.58, "Fe": 1.74, "Zr": 2.63, "O": -1.36}, "charges_of_unlike_sites_e": {"Ba1": 1.64, "Ba2": 1.55, "O1": -1.3, "O2": -1.38}, "mean_basin_volumes_Å3": {"Ba": 23.9, "Fe": 9.6, "Zr": 9.9, "O": 15.4}}, "structure": {"cell": {"a": 5.882, "c": 7.485}, "sites": [["Ba", "1a", 0, 0, 0], ["Ba", "2d", "1/3", "2/3", 0.341], ["Fe", "2d", "1/3", "2/3", 0.7795], ["Zr", "1b", 0, 0, 0.5], ["O", "2d", "1/3", "2/3", 0.0184], ["O", "6i", 0.1642, 0.8358, 0.6689]], "relaxed_in": "r²SCAN+U (U = 2.5 eV on Fe)", "starting_structure": "a calculated one from the Alexandria database"}, "ground_state": {"method": "r²SCAN+U", "program": "our DFT code", "energy_above_hull_meV_per_atom": 62, "magnetic_order": "antiferromagnetic"}, "run_times": {"this_property": ["Our DFT code, r²SCAN+U single point with Bader charges (14 atoms, 240 k-points, spin-polarised): 22 s on 16 vCPUs (AMD EPYC)."]}}